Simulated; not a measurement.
{"formula": "NaB6C6N12H30I", "space_group": "R-3", "property": "relaxed structure and formation energy", "method": {"name": "r²SCAN+rVV10", "program": "dft", "known_error": "On molecular and organic crystals with hydrogen in our tests, none with a Hubbard U, it put 14 formation energies 0.1 eV per atom below their measured enthalpies, and made volumes 5% too small, on average. Its competing phases and elements may have used any of our builds. Put on one zero, their energies agreed within 0.13 meV per atom in nine of ten, but about one magnetic run in fifty ended in another state."}, "notes": ["The values with spin–orbit coupling rest on a further run, with no atom moved. All the others leave it out.", "The hull is built from a list of measured and predicted phases of these elements, in the same method. Most of those were relaxed by a learned potential and then loosely by DFT, which in a few left the potential's cell as it was.", "The formation energy leaves out zero-point energy, which matters with so much hydrogen, and in our tests those of compounds rich in N–H bonds lay 0.06 to 0.19 eV per atom below their measured enthalpies.", "The cohesive energy is relative to free atoms, and not to free molecules.", "A label such as N1 counts that element's sites, in the structure's order.", "Our list of phases has no other structure of this formula, so none was compared.", "In a crystal of molecules, the gap in r²SCAN+rVV10 was typically 35 to 45% narrower than by G₀W₀ in our tests.", "With spin–orbit coupling a gap in r²SCAN+rVV10 is usually too narrow, so it needn't be nearer the real one than the gap without."], "structure": {"cell": {"a": 10.873, "c": 16.322}, "sites": [["Na", "3a", 0, 0, 0], ["B", "18f", 0.0613, 0.2524, 0.2431], ["C", "18f", -0.002, 0.1963, 0.1555], ["N", "18f", 0.0097, 0.2993, 0.6024], ["N", "18f", 0.0436, 0.8486, 0.9094], ["H", "18f", -0.0054, 0.8438, 0.7081], ["H", "18f", 0.0076, 0.2686, 0.6617], ["H", "18f", 0.0136, 0.7514, 0.0679], ["H", "18f", 0.0411, 0.2414, 0.5675], ["H", "18f", 0.0348, 0.5565, 0.9055], ["I", "3b", 0, 0, 0.5]], "relaxed_in": "r²SCAN+rVV10", "before_relaxation": {"source": "a measured one from the Crystallography Open Database", "space_group": "R-3", "cell": {"a": 11.221, "c": 16.535}, "sites": [["Na", "3a", 0, 0, 0], ["B", "18f", 0.0575, 0.2505, 0.2431], ["C", "18f", 0.0009, 0.1984, 0.155], ["N", "18f", 0.0058, 0.297, 0.5992], ["N", "18f", 0.0348, 0.8431, 0.9095], ["H", "18f", 0.004, 0.838, 0.711], ["H", "18f", 0.0133, 0.2697, 0.6627], ["H", "18f", 0.0173, 0.7367, 0.0737], ["H", "18f", 0.0403, 0.2507, 0.5707], ["H", "18f", 0.054, 0.554, 0.907], ["I", "3b", 0, 0, 0.5]]}}, "values": {"formation_energy_eV_per_atom": -0.284, "energy_above_hull_meV_per_atom": 295, "cohesive_energy_eV_per_atom": 4.11, "band_gap_eV": 4.48, "gap_is_direct": true, "least_direct_gap_eV": 4.48, "density_g_per_cm3": 1.45, "volume_Å3_per_atom": 9.95, "magnetic_order": "none", "formation_energy_with_spin_orbit_eV_per_atom": -0.284, "band_gap_with_spin_orbit_eV": 4.3, "least_direct_gap_with_spin_orbit_eV": 4.3, "dimensions_of_bonding": 0, "is_polar": false, "nearest_neighbours_Å": {"N–H": 1.02, "C–N": 1.16, "B–H": 1.21, "Na–N": 2.43, "H–I": 2.67}, "neighbours": {"Na": "6 N at 2.43 Å [NaN₆ octahedron, angles 87 to 93°]", "B": "2 H at 1.21 Å (112° apart), 1 C at 1.57 Å and 1 N at 1.58 Å (C–B–N 110°)", "C": "1 N at 1.16 Å and 1 B at 1.57 Å (N–C–B 176°)", "N1": "3 H (2 at 1.02 and 1 at 1.03 Å) and 1 B at 1.58 Å", "N2": "1 C at 1.16 Å and 1 Na at 2.43 Å", "H1 and H5": "1 B at 1.21 Å", "H2": "1 N at 1.02 Å, facing 1 N at 2.59 Å (N–H···N 114°)", "H3": "1 N at 1.02 Å, facing 1 N at 2.18 Å (N–H···N 149°)", "H4": "1 N at 1.03 Å, facing 1 I at 2.67 Å (N–H···I 153°)", "I": "6 H at 2.67 Å"}, "lowest_mixture_of_other_formulas": [{"formula": "NH3", "space_group": "P2_13", "share_of_atoms": 0.429, "formation_energy_eV_per_atom": -0.365, "structure_is_from": "the Materials Project"}, {"formula": "CH4", "space_group": "I-43m", "share_of_atoms": 0.268, "formation_energy_eV_per_atom": -0.258, "structure_is_from": "the Materials Project"}, {"formula": "BN", "space_group": "P6_3/mmc", "share_of_atoms": 0.214, "formation_energy_eV_per_atom": -1.409, "structure_is_from": "the Materials Project"}, {"formula": "C", "share_of_atoms": 0.054}, {"formula": "NaI", "space_group": "Fm-3m", "share_of_atoms": 0.036, "formation_energy_eV_per_atom": -1.472, "structure_is_from": "the Materials Project"}], "energy_above_that_mixture_meV_per_atom": 295}, "measured": ["Measured at an unlisted temperature: a = 11.221 Å and c = 16.535 Å (Journal of the Chemical Society. Dalton Transactions, Inorganic Chemistry, page 2150, 1977; COD 4031462). The relaxed volume is 7.3% smaller. In the measured cell, the relaxed fractional coordinates put every atom but H within 0.09 Å of its measured place, and every H within 0.24 Å. A measured place of H is often rough, above all where it was found with X-rays, which hardly see H and put it too near the atom that it is bonded to.", "Measured: volume 10.73 Å³/atom (diffraction)."], "notes_on_the_results": {"notes": ["DFT reaches this structure both by itself and after a learned potential has taken the relaxation's first steps. No distortion of lower symmetry was looked for, except any that an order of spins or orbitals brings, so the crystal may be unstable against one.", "Its volume ends 7% smaller than in the measured structure from which it began. The calculation leaves out thermal and zero-point expansion.", "The strongest bonds, judged by their lengths, form separate NaB₆C₆N₁₂H₃₀ groups and single I atoms, and the shortest contact between those is H–H at 1.98 Å. That joins two of one kind of part, and not parts of different kinds. Between atoms other than H it is N–N at 3.10 Å.", "The formation energy is relative to bcc Na, α-rhombohedral B, graphite, N₂ molecules, H₂ molecules and solid I₂.", "The relaxed crystal is itself among the listed phases, and the Materials Project or the COD lists a sample in its space group.", "No moments survive from a start with parallel spins.", "The band gap is direct, at the zone-boundary point k = (0, 0, 1.5). Here k is in the reciprocal axes of the conventional cell."]}, "run_times": {"relaxation_and_ground_state": ["The learned potential PET-MAD, first guess at the structure, which DFT may not use (56 atoms): 28 s on 4 vCPUs (AMD EPYC).", "r²SCAN+rVV10 single point, 3 runs (56 atoms, 3×3×3 k-mesh): from 7 s to 13 s (spin-polarised) on 16 vCPUs (AMD EPYC), summing to 28 s.", "r²SCAN+rVV10 relaxation, 4 runs (56 atoms): from 11 s (3×3×3 k-mesh, 4 steps) to 22 s (3×3×3 k-mesh, 11 steps) on 16 vCPUs (AMD EPYC), summing to 61 s.", "r²SCAN+rVV10 single point with band energies, 2 runs (56 atoms, 3×3×3 k-mesh): 12 s (bands at 24 k-points) and 14 s (bands at 35 k-points) on 16 vCPUs (AMD EPYC).", "r²SCAN+rVV10+SOC single point with band energies, 2 runs (56 atoms, 3×3×3 k-mesh): 16 s (bands at 9 k-points) and 18 s (with a search for the band edges over many further k-points) on 16 vCPUs (AMD EPYC).", "Together these used 42 vCPU-minutes."]}}